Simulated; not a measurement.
{"formula": "LaGdCu2O2S2", "space_group": "P4mm", "property": "effective masses", "method": {"name": "r²SCAN without spin–orbit coupling or phonons, as the bare bands' conductivity masses, averaged over each edge's carriers at 300 K", "program": "The DFT code and BoltzTraP2 26.3.1", "known_error": "We have no test on magnets, whose masses depend strongly on the functional."}, "notes": ["A carrier's mass is the harmonic mean over directions.", "The distance to the next band is the least at one k-point, among the states within 0.1 eV of the edge.", "Spin–orbit coupling on its heavy atoms can change the masses markedly.", "The moments are held in their order, which a real crystal may have lost at 300 K. Another order, even of nearly the same energy, can halve or double a heavy mass.", "The remaining notes are on the crystal's structure and ground state.", "r²SCAN binds monovalent Cu in oxides too weakly against divalent Cu and the metal, by about 0.1 eV for each Cu atom in our test against measurement. So it makes Cu₂O unstable against CuO and Cu, though the real one is stable.", "The gap in r²SCAN is typically 20 to 30% too narrow, by our tests.", "r²SCAN can choose the wrong magnetic order, or give one to a crystal that really has none."], "structure": {"cell": {"a": 3.913, "c": 8.454}, "sites": [["La", "1a", 0, 0, 0], ["Gd", "1b", 0.5, 0.5, 0.2896], ["Cu", "2c", 0.5, 0, 0.6402], ["O", "2c", 0.5, 0, 0.1549], ["S", "1a", 0, 0, 0.4798], ["S", "1b", 0.5, 0.5, 0.808]], "relaxed_in": "r²SCAN", "starting_structure": "a calculated one from the Open Quantum Materials Database"}, "values": {"electron_mass_mₑ": 0.52, "electron_masses_by_direction_mₑ": {"in the ab plane": 0.41, "along c": 1.0}, "electron_density_of_states_mass_mₑ": 0.55, "effective_density_of_conduction_states_at_300_K_per_cm3": 1e+19, "distance_to_the_next_conduction_band_of_its_spin_eV": 0.01, "hole_mass_mₑ": 1.2, "hole_masses_by_direction_mₑ": {"in the ab plane": 0.88, "along c": 4.2}, "hole_density_of_states_mass_mₑ": 2.5, "effective_density_of_valence_states_at_300_K_per_cm3": 1e+20, "distance_to_the_next_valence_band_of_its_spin_eV": 0.0}, "ground_state": {"method": "r²SCAN", "program": "dft", "energy_above_hull_meV_per_atom": 15, "magnetic_order": "antiferromagnetic"}, "notes_on_the_results": {"notes": ["Two bands of one spin meet at the valence top, to within 5 meV.", "The magnetic cell is twice as large as the crystal's primitive cell. That folds the bands, so the next band can be the same one, brought from another wavevector."]}, "run_times": {"this_property": ["r²SCAN single point with band energies, 6 runs (16 atoms, 150 k-points, spin-polarised): from 27 s (bands at 102 k-points) to 2.0 min (bands at 160 k-points) on 16 vCPUs, summing to 6.4 min.", "r²SCAN single point with band energies (16 atoms, 150 k-points, bands at 1 k-point, spin-polarised): 95 s on 4 vCPUs (Intel Xeon).", "BoltzTraP2, band interpolation and Boltzmann transport (16 atoms, 12 bands, 392 irreducible k-points): 11 s on 4 vCPUs (Intel Xeon).", "Together these used 1.8 vCPU-hours."]}}